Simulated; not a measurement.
{"formula": "Ag7Te5", "space_group": "C2/m", "property": "electric field gradients and quadrupole couplings", "method": {"name": "r²SCAN+rVV10", "program": "dft", "known_error": "In our tests on 74 crystals, 83 quadrupole couplings of various elements lay typically 10% from the measured ones, and within 25% four times in five, though small ones can be far off."}, "notes": ["The gradients are for atoms at rest. Vzz is the tensor's principal value of largest size. A site's number counts its element's sites in the structure's order.", "Spin–orbit coupling is left out, which can move the gradients at and beside Te. In our tests it moved some heavy elements' by next to nothing, and Bi's in Bi₂Se₃ by over half."], "caution": "Some of these results are doubtful; see the notes after them.", "structure": {"cell": {"a": 13.658, "b": 4.044, "c": 10.918, "beta": 100.71}, "sites": [["Ag", "2a", 0, 0, 0], ["Ag", "4i", 0.1474, 0, 0.575], ["Ag", "4i", 0.2444, 0, 0.8336], ["Ag", "4i", 0.4493, 0, 0.7476], ["Te", "2d", 0, 0.5, 0.5], ["Te", "4i", 0.2034, 0, 0.3264], ["Te", "4i", 0.3792, 0, 0.0753]], "relaxed_in": "r²SCAN+rVV10", "starting_structure": "a calculated one from the Alexandria database"}, "values": {"sites": {"Ag1": {"Vzz_1e21_V_per_m2": 7.01, "asymmetry": 0.19, "Vzz_axis": "at 87° to its shortest bond (to Te)"}, "Ag2": {"Vzz_1e21_V_per_m2": 2.94, "asymmetry": 0.51, "Vzz_axis": "at 80° to its shortest bond (to Te)"}, "Ag3": {"Vzz_1e21_V_per_m2": 2.68, "asymmetry": 0.67, "Vzz_axis": "at 74° to its shortest bond (to Te)"}, "Ag4": {"Vzz_1e21_V_per_m2": -5.88, "asymmetry": 0.31, "Vzz_axis": "towards a neighbouring Te"}, "Te1": {"Vzz_1e21_V_per_m2": -6.17, "asymmetry": 0.01}, "Te2": {"Vzz_1e21_V_per_m2": 16.8, "asymmetry": 0.96}, "Te3": {"Vzz_1e21_V_per_m2": -17.6, "asymmetry": 0.62}}}, "ground_state": {"method": "r²SCAN+rVV10", "program": "dft", "energy_above_hull_meV_per_atom": 85, "magnetic_order": "none"}, "notes_on_the_results": {"notes": ["By Löwdin's projections, Ag1's d orbitals hold 9.83 electrons, and dxy + dx²−y² − (dxz + dyz)/2 − dz² is −0.10, with z along the axis of Vzz; Ag2's d orbitals hold 9.85 electrons, and dxy + dx²−y² − (dxz + dyz)/2 − dz² is −0.05, with z along the axis of Vzz; Ag4's d orbitals hold 9.88 electrons, and dxy + dx²−y² − (dxz + dyz)/2 − dz² is +0.02, with z along the axis of Vzz. These counts move charge from anions to cations, so they compare only between sites with like neighbours, and to about 0.03 electron. A positive imbalance makes Vzz more positive, but uneven p orbitals, which aren't counted, often outweigh it.", "At Te1, Te2 and Te3, a coarser mesh of k-points may change the gradient by up to a quarter, or by 0.04 × 10²¹ V/m² where it is small.", "Where the asymmetry is near 1, Vzz's sign and axis say little."]}, "run_times": {"this_property": ["r²SCAN+rVV10 single point with electric field gradients, 2 runs (12 atoms): 31 s (400 k-points) and 53 s (750 k-points) on 16 vCPUs (Intel Xeon).", "r²SCAN+rVV10 single point (12 atoms, 400 k-points): 33 s on 16 vCPUs (Intel Xeon).", "Together these used 31 vCPU-minutes."]}}